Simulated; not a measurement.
{"formula": "In3AlSb4", "space_group": "I-42m", "property": "electric field gradients and quadrupole couplings", "method": {"name": "r²SCAN+rVV10", "program": "dft", "known_error": "In our tests on 74 crystals, 83 quadrupole couplings of various elements lay typically 10% from the measured ones, and within 25% four times in five, though small ones can be far off."}, "notes": ["The gradients are for atoms at rest. Vzz is the tensor's principal value of largest size. A coupling is the size of eQVzz/h, for the isotope's tabulated quadrupole moment Q (Stone, IAEA, INDC(NDS)-0833, 2021). A site's number counts its element's sites in the structure's order.", "Spin–orbit coupling is left out, which can move the gradients at and beside In and Sb. In our tests it moved some heavy elements' by next to nothing, and Bi's in Bi₂Se₃ by over half.", "The remaining notes are on the crystal's structure and ground state.", "Without spin–orbit coupling, a narrow gap in r²SCAN+rVV10 of a compound of Sb, Te, Hg or Tl can be too wide as well as too narrow.", "With spin–orbit coupling a gap in r²SCAN+rVV10 is usually too narrow, so it needn't be nearer the real one than the gap without."], "structure": {"cell": {"a": 6.427, "c": 12.842}, "sites": [["In", "2a", 0, 0, 0], ["In", "4d", 0, 0.5, 0.25], ["Al", "2b", 0, 0, 0.5], ["Sb", "8i", 0.2395, 0.2395, 0.3793]], "relaxed_in": "r²SCAN+rVV10", "starting_structure": "a guess, made by putting other elements into another crystal's structure, and relaxing or resizing it with learned potentials"}, "values": {"sites": {"In1": {"Vzz_1e21_V_per_m2": 2.03, "asymmetry": 0.0, "isotope": "115In", "quadrupole_coupling_size_MHz": 37.9, "highest_NQR_line_MHz": 6.32}, "In2": {"Vzz_1e21_V_per_m2": -0.87, "asymmetry": 0.0, "isotope": "115In", "quadrupole_coupling_size_MHz": 16.3, "highest_NQR_line_MHz": 2.72}, "Al": {"Vzz_1e21_V_per_m2": -0.007, "asymmetry": 0.0, "isotope": "27Al", "quadrupole_coupling_size_MHz": 0.026, "highest_NQR_line_MHz": 0.008}, "Sb": {"Vzz_1e21_V_per_m2": -4.2, "asymmetry": 0.36, "Vzz_axis": "towards a neighbouring Al", "isotope": "121Sb", "quadrupole_coupling_size_MHz": 55.2, "highest_NQR_line_MHz": 16.2}}}, "ground_state": {"method": "r²SCAN+rVV10", "program": "dft", "energy_above_hull_meV_per_atom": 1, "magnetic_order": "none"}, "notes_on_the_results": {"notes": ["By Löwdin's projections, Sb's p orbital along the axis of Vzz holds 1.19 electrons, and the two across it 1.18 each on average. These counts move charge from anions to cations, so they compare only between sites with like neighbours, and to about 0.03 electron. So small an imbalance says little about the gradient."]}, "run_times": {"this_property": ["r²SCAN+rVV10 single point with electric field gradients (8 atoms, 147 k-points): 17 s on 4 vCPUs (AMD EPYC).", "r²SCAN+rVV10 single point (8 atoms, 147 k-points): 15 s on 4 vCPUs (AMD EPYC).", "Together these used 2.1 vCPU-minutes."]}}